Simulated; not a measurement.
{"reaction": "HfCl3(OH) → HfCl3 + OH", "what": "Loss of OH from trichloro(hydroxo)hafnium as a radical, in the gas", "ligands": {"OH": "hydroxo"}, "about": "Each species is calculated as one uncharged molecule in vacuum, in its lowest form found, whatever its form in a real solid, liquid or vapour. Molecules are chosen to fill series, and some have never been made.", "series": ["Loss of OH from MCl3(OH) as a radical, in the gas", "Loss of X from HfCl3X as a radical, in the gas", "Loss of OH from Hf(OH)Z3 as a radical, in the gas", "Loss of OH from Hf(OH)ₙCl₄₋ₙ as a radical, in the gas"], "method": {"program": "The DFT code, in Gaussian basis sets, with all electrons and scalar relativity (X2C).", "structures": "Shapes, conformers and spins were searched with the learned potential OrbMol-v2. The lowest few of each spin were then relaxed in PBE0-D3(BJ), which also gave the harmonic vibrations. That used x2c-TZVPPall on C and H, and the energies' basis on other atoms.", "energies": "Single points on those structures, each with a search for lower electronic states, in x2c-TZVPPall (quadruple zeta from K on) with added diffuse functions, and with no counterpoise correction. Open shells are unrestricted, and so is a singlet where that lowers it. Each species has the spin that is lowest in ωB97M-V, which is the main method. ωB97M(2) is a double hybrid. Its second-order term can fail badly for a partly filled d shell, above all in the first row.", "CCSD(T)": "On restricted Hartree–Fock orbitals, in x2c-TZVPPall, plus MP2's change on going to x2c-QZVPPall with added diffuse functions. Hf to Hg instead have cc-pwCVTZ-PP and cc-pwCVQZ-PP, with core potentials. The valence is correlated, with any shells just under it, and the rest is frozen. It isn't extrapolated to a complete basis.", "thermal_terms": "An ideal gas at 1 bar, of rigid rotors with PBE0-D3(BJ)'s unscaled harmonic vibrations. The entropy of modes under about 100 cm⁻¹ is damped by Grimme's formula. Only one conformer counts, so entropies and free energies of floppy molecules are rough. All the methods share these terms, and the spin–orbit shift.", "charges_and_bond_orders": "Intrinsic charges and spin populations come from the DFT code's own form of intrinsic atomic orbitals, and bond orders are Wiberg–Mayer indices in similar orbitals.", "spin_orbit_coupling": "Its shift is that of self-consistent two-component PBE0, in a triple-zeta basis with spin–orbit core potentials on heavy atoms. A light degenerate radical has its first-order lowering instead, and a free F, Cl or Br atom has its hydride's shift plus that lowering (an atom's from the DFT code's built-in PBE atom)."}, "check_against_measurements": "This reaction counts as unchecked, as the check had too few cases like it. On 30 measured transition metals' bond enthalpies (nearly all to F, Cl or methyl, and none of them to Zr or Hf), ωB97M-V is off by a mean of 18 kJ/mol (4.8%), and passes the marks that were set beforehand.", "check_of_the_search": "Of 139 random reactions that were searched again, with 2.5 times the effort and other random starts, 0 of 263 species and 2 of 32 saddles came out over 4 kJ/mol lower. The largest fall in a barrier was 41 kJ/mol (13%). The reaction enthalpies moved by a mean of 0.1 kJ/mol (0.04%). That leaves out 1 whose repeat hadn't ended.", "products_less_reactants": {"enthalpy_at_298_K_kJ_per_mol": {"ωB97M-V": 554.0, "PBE0-D3(BJ)": 539.9, "r²SCAN-D4": 544.2, "ωB97M(2)": 555.9, "CCSD(T)": 561.6}, "agreement": "The 5 values agree on its sign. They span 22 kJ/mol, or 4% of ωB97M-V's.", "its_parts_kJ_per_mol": {"ωB97M-V electronic energy": 563.1, "spin–orbit shift": -1.5, "PBE0-D3(BJ) zero-point energy": -10.6, "heating to 298 K": 3.0}, "PBE0-D3(BJ)_entropy_at_298_K_J_per_mol_K": 143, "ωB97M-V_Gibbs_energy_at_1_bar_kJ_per_mol": {"298 K": 511, "500 K": 483, "700 K": 456}, "D3(BJ)_dispersion's_part_of_PBE0's_value_kJ_per_mol": 4.7}, "the_broken_bond_in_PBE0-D3(BJ)": {"ligand": "OH", "distances_Å": {"Hf–O": 1.87}, "bond_order": 1.14, "relaxed_force_constant_N_per_m": 495, "ligand's_intrinsic_charge_e": -0.3, "ligand's_Bader_charge_e": -0.61, "electronic_energy_to_part_the_unrelaxed_fragments_kJ_per_mol": 575, "their_relaxation_afterwards_kJ_per_mol": {"the rest": -27, "the ligand": -1}}, "ceilings_on_the_rate": {"method": "A rough ceiling, as no path was searched: the equilibrium constant, times the rate at which the two products would rejoin if every collision of hard spheres 5 Å across did so, and at most kT/h. A barrier to rejoining, a change of spin or the need to line up makes the real rate lower, perhaps by powers of ten. It's the forward rate alone, in the high-pressure limit, so a small molecule at a reactor's pressure can be far slower, and a surface far faster. The rates aren't checked against measurements, and an error of 10 kJ/mol changes one 8-fold at 300 °C. The methods share their entropies, whose error can be tenfold too, and isn't in the spread.", "200 °C": {"log10_of_the_rate_per_s": {"ωB97M-V": -43.8, "PBE0-D3(BJ)": -42.2, "r²SCAN-D4": -42.7, "ωB97M(2)": -44.0, "CCSD(T)": -44.6}, "spread_across_methods_in_powers_of_ten": 2.4, "in_ωB97M-V": {"set_by": "the products' parting", "ΔH_kJ_per_mol": 553, "log10_of_the_prefactor_of_exp(−ΔH/RT)_per_s": 17.2}}, "300 °C": {"log10_of_the_rate_per_s": {"ωB97M-V": -33.2, "PBE0-D3(BJ)": -31.9, "r²SCAN-D4": -32.3, "ωB97M(2)": -33.4, "CCSD(T)": -33.9}, "spread_across_methods_in_powers_of_ten": 2.0, "in_ωB97M-V": {"set_by": "the products' parting", "ΔH_kJ_per_mol": 552, "log10_of_the_prefactor_of_exp(−ΔH/RT)_per_s": 17.1}}, "400 °C": {"log10_of_the_rate_per_s": {"ωB97M-V": -25.8, "PBE0-D3(BJ)": -24.7, "r²SCAN-D4": -25.0, "ωB97M(2)": -25.9, "CCSD(T)": -26.4}, "spread_across_methods_in_powers_of_ten": 1.7, "in_ωB97M-V": {"set_by": "the products' parting", "ΔH_kJ_per_mol": 551, "log10_of_the_prefactor_of_exp(−ΔH/RT)_per_s": 17.0}}}, "species": [{"species": "HfCl3(OH)", "name": "trichloro(hydroxo)hafnium", "formula": "HCl3HfO", "spin": "singlet", "starts_relaxed": {"by the learned potential": 24, "by DFT, until clearly higher": 3}, "in_PBE0-D3(BJ)": {"bonds_to_the_centre": [{"ligand": "Cl", "count": 3, "distances_Å": {"Hf–Cl": 2.321}, "bond_order": 1.02, "relaxed_force_constant_N_per_m": 248, "ligand's_intrinsic_charge_e": -0.35}, {"ligand": "OH", "count": 1, "distances_Å": {"Hf–O": 1.87}, "bond_order": 1.14, "relaxed_force_constant_N_per_m": 495, "ligand's_intrinsic_charge_e": -0.3}], "angles_degrees": {"Cl–Hf–Cl": [110], "Cl–Hf–O": [109]}, "centre's_charge_e": {"intrinsic": 1.35, "Bader": 2.52}, "dipole_moment_D": 2.77, "highest_filled_level_eV": -9.31, "orbital_gap_eV": 7.9, "zero_point_energy_kJ_per_mol": 41.4, "entropy_at_298_K_J_per_mol_K": 388, "strongest_harmonic_infrared_bands_[cm⁻¹,km/mol]": [[148, 19], [202, 295], [387, 170], [747, 133], [4019, 358]], "atoms_Å": "Hf 0.000 0.000 0.000; Cl 0.338 -1.470 -1.764; Cl 0.078 2.184 -0.780; Cl -2.062 -0.416 0.981; O 1.346 -0.246 1.275; H 2.031 -0.372 1.922"}}, {"species": "HfCl3", "name": "hafnium trichloride", "formula": "Cl3Hf", "spin": "doublet", "⟨S²⟩_in_ωB97M-V": 0.751, "starts_relaxed": {"by the learned potential": 16, "by DFT, until clearly higher": 5}, "in_PBE0-D3(BJ)": {"bonds_to_the_centre": [{"ligand": "Cl", "count": 3, "distances_Å": {"Hf–Cl": 2.307}, "bond_order": 1.06, "relaxed_force_constant_N_per_m": 251, "ligand's_intrinsic_charge_e": -0.33}], "angles_degrees": {"Cl–Hf–Cl": [120]}, "centre's_charge_e": {"intrinsic": 1.0, "Bader": 1.93}, "centre's_intrinsic_spin_population": 1.05, "dipole_moment_D": 0.0, "highest_filled_level_eV": -6.13, "orbital_gap_eV": 3.63, "zero_point_energy_kJ_per_mol": 8.3, "entropy_at_298_K_J_per_mol_K": 347, "strongest_harmonic_infrared_bands_[cm⁻¹,km/mol]": [[393, 173]], "atoms_Å": "Hf 0.000 0.000 0.000; Cl 0.525 -2.243 0.124; Cl -2.089 0.659 -0.722; Cl 1.567 1.585 0.594"}}, {"species": "OH", "name": "hydroxyl radical", "formula": "HO", "smiles": "[OH]", "spin": "doublet", "⟨S²⟩_in_ωB97M-V": 0.753}], "run_times": ["search over shapes, conformers and spins, with the learned potential OrbMol-v2, 3 runs (2 to 6 atoms): 13 to 20 s each on 4 vCPUs (AMD EPYC, Intel Xeon).", "PBE0-D3(BJ) relaxations and vibrations, in the DFT code, 3 runs (2 to 6 atoms): 5 to 500 s each on 4 vCPUs (AMD EPYC).", "single points in four functionals, with PBE0's charges and bond orders, in the DFT code, 3 runs (2 to 6 atoms): 8 to 71 s each on 4 vCPUs (AMD EPYC).", "PBE0 single points without and with spin–orbit coupling, in the DFT code, 3 runs (2 to 6 atoms): 4 to 28 s each on 4 vCPUs (AMD EPYC).", "CCSD(T) in a triple-zeta basis, and MP2 in a quadruple-zeta one, in the DFT code (6 atoms): 36 s on 16 vCPUs (AMD EPYC).", "CCSD(T) in a triple-zeta basis, and MP2 in a quadruple-zeta one, in the DFT code (4 atoms): 118 s on 8 vCPUs (AMD EPYC).", "CCSD(T) in a triple-zeta basis, and MP2 in a quadruple-zeta one, in the DFT code (2 atoms): 3 s on 4 vCPUs (AMD EPYC).", "PBE0-D3(BJ) single points of the two unrelaxed fragments, in the DFT code (4 atoms): 20 s on 4 vCPUs (AMD EPYC)."]}